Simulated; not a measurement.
{"formula": "K2LiNbO4", "space_group": "P2_1/c", "property": "relaxed structure and formation energy", "method": {"name": "r²SCAN", "program": "dft", "known_error": "On oxides and halides in our tests, it missed measured formation enthalpies by 0.07 eV per atom and volumes by 1% on average. Its competing phases and elements may have used any of our builds. Put on one zero, their energies agreed within 0.13 meV per atom in nine of ten, but about one magnetic run in fifty ended in another state."}, "notes": ["The hull is built from a list of measured and predicted phases of these elements, in the same method. Most of those were relaxed by a learned potential and then loosely by DFT, which in a few left the potential's cell as it was.", "In our tests the cohesive energies of 22 transition metals missed by 0.4 eV per atom on average, and a compound carries its elements' errors in proportion.", "A label such as K1 counts that element's sites, in the structure's order.", "The formation energy is relative to bcc K, bcc Li, bcc Nb and O₂ molecules.", "In a wide-gap oxide of Ti, V, Nb, Ta, Mo or W, the gap in r²SCAN is typically 0 to 15% below the measured edge of absorption, by our tests."], "caution": "Some of these results are doubtful; see the notes after them.", "structure": {"cell": {"a": 5.728, "b": 8.417, "c": 10.808, "beta": 87.95}, "sites": [["K", "4e", 0.2533, 0.0122, 0.3779], ["K", "4e", 0.2154, 0.2614, 0.6331], ["Li", "4e", 0.216, -0.0083, 0.8247], ["Nb", "4e", 0.2986, 0.7148, 0.5921], ["O", "4e", 0.1001, 0.5696, 0.6684], ["O", "4e", 0.2836, 0.6998, 0.4213], ["O", "4e", 0.2303, 0.5727, 0.1297], ["O", "4e", 0.3964, 0.18, 0.8641]], "relaxed_in": "r²SCAN", "before_relaxation": {"source": "a calculated one from the Materials Project", "space_group": "P2_1/c", "cell": {"a": 5.929, "b": 8.275, "c": 12.467, "beta": 104.77}, "sites": [["K", "4e", 0.1291, 0.0094, 0.3412], ["K", "4e", 0.3248, 0.2432, 0.638], ["Li", "4e", 0.1374, 0.0253, 0.9099], ["Nb", "4e", 0.3493, 0.7205, 0.5675], ["O", "4e", 0.1931, 0.5523, 0.6214], ["O", "4e", 0.2569, 0.6974, 0.4119], ["O", "4e", 0.2657, 0.5731, 0.1003], ["O", "4e", 0.3235, 0.2008, 0.8822]]}}, "values": {"formation_energy_eV_per_atom": -2.453, "energy_above_hull_meV_per_atom": 18, "cohesive_energy_eV_per_atom": 5.09, "band_gap_eV": 4.99, "gap_is_direct": false, "least_direct_gap_eV": 5.0, "density_g_per_cm3": 3.09, "volume_Å3_per_atom": 16.27, "magnetic_order": "none", "dimensions_of_bonding": 3, "is_polar": false, "nearest_neighbours_Å": {"Nb–O": 1.84, "Li–O": 1.92, "K–O": 2.55}, "neighbours": {"K1": "6 O at 2.55 to 3.00 Å", "K2": "7 O at 2.70 to 3.19 Å and 2 Li at 3.07 and 3.16 Å [1 more O at 3.82 Å]", "Li": "4 O at 1.92 to 2.17 Å [LiO₄ tetrahedron, uneven bonds, angles 97 to 117°]", "Nb": "4 O at 1.84 to 1.87 Å [NbO₄ tetrahedron, angles 105 to 115°]", "O1": "1 Nb at 1.84 Å, 1 Li at 1.92 Å and 3 K (1 at 2.55, 1 at 2.70 and 1 at 3.19 Å)", "O2 and O4": "1 Nb at 1.85 to 1.86 Å, 1 Li at 1.95 to 1.97 Å and 3 K at 2.68 to 3.09 Å", "O3": "1 Nb at 1.87 Å, 1 Li at 2.17 Å and 4 K (2 at 2.81, 1 at 2.82 and 1 at 3.00 Å)"}, "shortest_distances_of_other_pairs_Å": {"K–K": 3.27, "Li–Nb": 3.42, "K–Nb": 3.43}, "lowest_mixture_of_other_formulas": [{"formula": "K3NbO4", "space_group": "P-1", "share_of_atoms": 0.667, "formation_energy_eV_per_atom": -2.393, "structure_is_by_analogy": true}, {"formula": "Li3NbO4", "space_group": "I-43m", "share_of_atoms": 0.333, "formation_energy_eV_per_atom": -2.628, "structure_is_from": "the Materials Project"}], "energy_above_that_mixture_meV_per_atom": 18}, "notes_on_the_results": {"notes": ["DFT reaches this structure both by itself and after a learned potential has taken the relaxation's first steps. No distortion of lower symmetry was looked for, except any that an order of spins or orbitals brings, so the crystal may be unstable against one.", "The crystal's relaxation moved far from the starting structure.", "Through its 4 O, Li shares corners with 4 Nb. Through its 4 O, Nb shares corners with 4 Li. That count leaves out K.", "No moments survive from a start with parallel spins.", "The band gap is indirect, from a point near k = (0.01, 0.01, −0.26) to Γ. At their nearest, the two edges' k-points lie 0.15 Å⁻¹ apart. The least direct gap lies at Γ. Here k is in the reciprocal axes of the conventional cell."]}, "run_times": {"relaxation_and_ground_state": ["The learned potential PET-MAD, first guess at the structure, which DFT may not use (32 atoms): 21 s on 4 vCPUs (Intel Xeon).", "r²SCAN single point, 3 runs (32 atoms): from 13 s (24 k-points, spin-polarised) to 24 s (90 k-points) on 16 vCPUs (Intel Xeon), summing to 50 s.", "r²SCAN relaxation, 3 runs (32 atoms): from 8 s (12 k-points, 2 steps) to 23 s (12 k-points, 11 steps) on 16 vCPUs (Intel Xeon), summing to 50 s.", "r²SCAN single point with band energies, 2 runs (32 atoms, 24 k-points): 16 s (bands at 57 k-points) and 18 s (bands at 32 k-points) on 16 vCPUs (Intel Xeon).", "Together these used 37 vCPU-minutes."]}}